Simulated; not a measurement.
{"formula": "Zr2FePdBi2", "space_group": "I-42d", "property": "electronic permittivity and Born charges", "method": {"name": "HSE06 perturbation theory, with the ions held, on the structure from r²SCAN", "program": "dft", "known_error": "In our tests of HSE06 on 19 crystals without moments, the electronic permittivity was typically 2% from the measured one, and at worst 35% too low."}, "notes": ["The structure's stability wasn't tested in HSE06.", "The values leave out spin–orbit coupling.", "The remaining notes are on the crystal's structure and ground state.", "r²SCAN puts the magnetic metals Cr, Fe and Co too low in energy beside many of their compounds, so one that has been made can seem unstable, most of all where that element is among its competing phases."], "caution": "Some of these results are doubtful; see the notes after them.", "values": {"electronic_permittivity": null, "refractive_index": null, "principal_refractive_indices": null, "birefringence": null, "reflectance_below_the_gap": null, "electronic_polarisability_Å3_per_formula_unit": null, "electronic_permittivity_tensor": null, "born_charges_e": null}, "structure": {"cell": {"a": 6.357, "c": 12.594}, "sites": [["Zr", "8d", 0.2371, 0.25, 0.125], ["Fe", "4a", 0, 0, 0], ["Pd", "4b", 0, 0, 0.5], ["Bi", "8d", 0.7626, 0.25, 0.125]], "relaxed_in": "r²SCAN", "starting_structure": "a calculated one from the Open Quantum Materials Database"}, "ground_state": {"method": "r²SCAN", "program": "dft", "energy_above_hull_meV_per_atom": 48, "magnetic_order": "none"}, "notes_on_the_results": {"notes": ["Those differ slightly, which adds to the error of any difference between the runs, and can by itself fail a check.", "The numbers that follow are only as calculated, and are too unsure to count as results. The response to a field didn't converge with the k-points of our usual mesh, and no finer one was run.", "Electronic permittivity ε∞, with the ions held: 18.07 in the plane of a and b and 18.25 along c, with a mean of 18.13. Well below the gap and above the vibrations, the mean gives a refractive index of 4.258, and the birefringence is 0.022, with the higher index for a field along c.", "Born charges in e, as means over directions: Zr +3.19 (principal values +2.30, +2.98 and +4.29), Fe −6.73, Pd −3.16, Bi +1.76 (principal values +1.51, +1.82 and +1.94).", "Where the gap without exact exchange is narrow or closed, as it is here, HSE06's electronic permittivity can be far off.", "The remaining notes are on the crystal's structure and ground state.", "Spin–orbit coupling narrows the gap in r²SCAN little, if at all. In our tests on such compounds of Pb, Bi or Po, that gap was typically 20 to 30% narrower than HSE06's, which may itself be too wide."]}, "run_times": {"this_property": ["HSE06 single point (12 atoms, 32 k-points): 37 s on 16 vCPUs (AMD EPYC).", "HSE06 DFPT permittivity and Born charges with their ground state (12 atoms, 32 k-points): 15 min on 32 vCPUs (AMD EPYC).", "r²SCAN DFPT permittivity and Born charges with their ground state (12 atoms, 32 k-points): 4.8 min on 4 vCPUs (AMD EPYC).", "r²SCAN DFPT permittivity and Born charges with their ground state (12 atoms, 5×5×5 k-mesh, further k-points of its own for the field's response): 29 s on 16 vCPUs (AMD EPYC).", "Together these used 8.5 vCPU-hours."]}}